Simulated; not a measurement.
{"formula": "SrLa5Zn6", "space_group": "Cmmm", "property": "a calculation that gave no result", "of": {"calculation": "magnetocrystalline anisotropy", "settings": {"functional": "r2SCAN", "self-consistent": false}}, "method": {"name": "magnetocrystalline anisotropy, for the crystal as relaxed in r²SCAN", "program": "dft"}, "caution": "The crystal's structure or ground state is in some doubt; see the notes after the results.", "structure": {"cell": {"a": 5.342, "b": 16.015, "c": 7.529}, "sites": [["Sr", "2a", 0, 0, 0], ["La", "2d", 0, 0, 0.5], ["La", "4i", 0, 0.3362, 0], ["La", "4j", 0, 0.3322, 0.5], ["Zn", "4l", 0, 0.5, 0.2613], ["Zn", "8n", 0, 0.1706, 0.2501]], "relaxed_in": "r²SCAN", "starting_structure": "a calculated one from the Alexandria database"}, "ground_state": {"method": "r²SCAN", "program": "dft", "energy_above_hull_meV_per_atom": 22, "magnetic_order": "ferromagnetic", "kind_of_order_is_decided_in_this_method": false}, "notes_on_the_results": {"notes": ["The anisotropy is not settled, since the spins' response to spin–orbit coupling could not be solved.", "The remaining notes are on the crystal's structure and ground state.", "The magnetic order is undecided, since the lowest states are too close to rank with confidence. DFT often gives a metal weak moments that the real one lacks, so this one's may not be real."]}, "run_times": {"this_calculation": ["r²SCAN single point with force-theorem magnetic anisotropy, stopped by an error (12 atoms, 144 k-points, spin-polarised): 74 s on 16 vCPUs (AMD EPYC)."]}}